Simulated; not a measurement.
{"formula": "Cs3LiIrO4", "space_group": "C2/c", "property": "electric field gradients and quadrupole couplings", "method": {"name": "r²SCAN", "program": "dft", "known_error": "These runs use the DFT code's usual PAW data, as the ground state did."}, "notes": ["The gradients are for atoms at rest. Vzz is the tensor's principal value of largest size. A coupling is the size of eQVzz/h, for the isotope's tabulated quadrupole moment Q (Stone, IAEA, INDC(NDS)-0833, 2021). A site's number counts its element's sites in the structure's order.", "Spin–orbit coupling is left out, which can move the gradients at and beside Ir. In our tests it moved some heavy elements' by next to nothing, and Bi's in Bi₂Se₃ by over half.", "The gradients are those of the magnetic state, whose order, uneven filling of the orbitals or slight distortion can give a site a gradient or an asymmetry that the structure's symmetry forbids. Where it makes a site's atoms differ, the largest is given. An NQR line leaves out the hyperfine field of that order, which would split it.", "The gradient at Ir depends on how its open d shell is filled, which spin–orbit coupling, left out here, can change. In our tests on four salts of Fe with nearly degenerate d orbitals, the splittings were mostly 1.6 to 3 times too large.", "The remaining notes are on the crystal's structure and ground state.", "With spin–orbit coupling a gap in r²SCAN is usually too narrow, so it needn't be nearer the real one than the gap without.", "The magnetic orders were compared without spin–orbit coupling, which is strong on Ir, and can change which is lowest.", "r²SCAN can choose the wrong magnetic order, or give one to a crystal that really has none."], "caution": "Some of these results are doubtful; see the notes after them.", "structure": {"cell": {"a": 11.192, "b": 10.685, "c": 6.44, "beta": 106.14}, "sites": [["Cs", "4e", 0, 0.094, 0.25], ["Cs", "8f", 0.1567, 0.4114, 0.4736], ["Li", "4e", 0, 0.7681, 0.25], ["Ir", "4c", 0.25, 0.25, 0], ["O", "8f", 0.0943, 0.3185, 0.0141], ["O", "8f", 0.1579, 0.1451, 0.7683]], "relaxed_in": "r²SCAN", "starting_structure": "a calculated one from the Open Quantum Materials Database"}, "values": {"sites": {"Cs1": {"Vzz_1e21_V_per_m2": -7.45, "asymmetry": 0.85, "isotope": "133Cs", "quadrupole_coupling_size_MHz": 0.618, "highest_NQR_line_MHz": 0.122}, "Cs2": {"Vzz_1e21_V_per_m2": 9.32, "asymmetry": 0.41, "isotope": "133Cs", "quadrupole_coupling_size_MHz": 0.773, "highest_NQR_line_MHz": 0.163}, "Li": {"Vzz_1e21_V_per_m2": -0.158, "asymmetry": 0.05, "isotope": "7Li", "quadrupole_coupling_size_MHz": 0.153, "highest_NQR_line_MHz": 0.076}, "Ir": {"Vzz_1e21_V_per_m2": 51.6, "asymmetry": 0.12, "Vzz_axis": "at 90° to its shortest bond (to O)", "isotope": "191Ir", "quadrupole_coupling_size_MHz": 1017, "highest_NQR_line_MHz": 510}, "O1": {"Vzz_1e21_V_per_m2": -6.38, "asymmetry": 0.17, "isotope": "17O", "quadrupole_coupling_size_MHz": 3.95, "highest_NQR_line_MHz": 1.18}, "O2": {"Vzz_1e21_V_per_m2": -6.69, "asymmetry": 0.18, "isotope": "17O", "quadrupole_coupling_size_MHz": 4.14, "highest_NQR_line_MHz": 1.23}}}, "ground_state": {"method": "r²SCAN", "program": "dft", "energy_above_hull_meV_per_atom": 0, "magnetic_order": "antiferromagnetic"}, "notes_on_the_results": {"notes": ["Among the atoms of Ir, Vzz lies along 2 different directions.", "By Löwdin's projections in the DFT code, Ir's d orbitals hold 6.94 electrons, and dxy + dx²−y² − (dxz + dyz)/2 − dz² is −0.73, with z along the axis of Vzz. These counts move charge from anions to cations, so they compare only between sites with like neighbours, and to about 0.03 electron. A positive imbalance makes Vzz more positive, but uneven p orbitals, which aren't counted, often outweigh it.", "The gradient at Ir is less sure than the known error says.", "Where the asymmetry is near 1, Vzz's sign and axis say little.", "The remaining notes are on the crystal's structure and ground state.", "Without a U, the gap in r²SCAN of a compound with moments on an open d shell can be several times too narrow."]}, "run_times": {"this_property": ["r²SCAN single point with electric field gradients (18 atoms, 120 k-points, spin-polarised): 7.3 min on 4 vCPUs (Intel Xeon).", "r²SCAN single point (18 atoms, 120 k-points, spin-polarised): 1.7 min on 16 vCPUs (Intel Xeon).", "Together these used 57 vCPU-minutes."]}}